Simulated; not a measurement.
{"formula": "Mg0.25Mn0.75V2O4", "space_group": "I4_1/a", "property": "random alloy", "of": {"alloy": "Mg1-xMnxV2O4", "x": 0.75}, "method": {"name": "r²SCAN+U (U = 1.7 eV on Mn and 1 eV on V) on a special quasirandom cell of 112 atoms, at 0 K and without the entropy of mixing; the gap is HSE06's without spin–orbit coupling, from that cell's highest filled level to its lowest empty one", "program": "The DFT code, and icet 4.0 for the arrangement", "known_error": "In our tests on 44 magnetic insulators of 3d metals, HSE06 missed the measured gap, mostly an edge of absorption, by 0.7 eV on average, and was usually too wide."}, "notes": ["The gap is that of one small arrangement, whose outermost levels may lie on a few atoms, so it can differ in a larger cell.", "In our tests two codes' mixing energies differed by up to 1.3 meV per atom, which here would be 0.05 eV in the interaction parameter.", "r²SCAN+U can choose the wrong magnetic order for an end member, or give one to a crystal that really has none.", "The cell holds only 4 Mg atoms, so it is a rough stand-in for a random alloy.", "The distances are means over each shared site's 4 nearest atoms.", "The formation energy is relative to Mn's fitted energy, hcp Mg, V's fitted energy and O₂'s fitted energy."], "structure": {"origin_choice": 2, "cell": {"a": 6.056, "c": 8.402}, "sites": [[{"Mg": 0.25, "Mn": 0.75}, "4a", 0, 0.25, 0.125], ["V", "8d", 0, 0, 0.5], ["O", "16f", 0.0088, 0.0238, 0.7379]], "relaxed_in": "r²SCAN+U", "starting_structure": "one between the relaxed MgV2O4 and MnV2O4, both begun in the structure of MgV2O4, which is a measured one from the Crystallography Open Database"}, "values": {"band_gap_eV": 2.53, "mixing_energy_meV_per_atom": 2.0, "interaction_parameter_eV_per_shared_site": 0.076, "formation_energy_eV_per_atom": -2.487, "net_spin_moment_μB_per_atom": null, "mean_sizes_of_spin_moments_in_atomic_spheres_μB": {"Mn": 4.02, "V": 1.51}, "density_g_per_cm3": 4.6, "volume_Å3_per_atom": 11.0, "volume_above_vegards_law_percent": 0.1, "mean_nearest_neighbour_distances_Å": {"Mg–O": 1.98, "Mn–O": 2.03}}, "ground_state": {"method": "r²SCAN+U", "program": "dft", "energy_above_hull_meV_per_atom": 2}, "notes_on_the_results": {"notes": ["The cell's spins were started in the antiferromagnetic order that was found for MgV2O4, with its ions' orbitals filled as in the end members. Another cell, which was started in MnV2O4's order, gave a mixing energy of 2.1 meV per atom, at x = 0.75. No other start was tried, so a lower state may exist, and a real alloy's spins may be disordered. The mixing energy is taken from each end member's own lowest state, which for MnV2O4 is ferrimagnetic.", "MgV2O4 has no spin on some or all of the sites of Mn, whose spins were started all parallel, which needn't be their own order.", "The structure is the supercell's average, in MgV2O4's symmetry, and the atoms lie up to 0.05 Å from its sites. A learned potential took the relaxation's first steps, and DFT finished it.", "The cell's net moment of 0.54 μB per atom doesn't count as a value, since it may depend on this one arrangement, and on how its spins were started."]}, "run_times": {"this_property": ["r²SCAN+U single point (14 atoms, 4×4×4 k-mesh, spin-polarised): 11 s on 4 vCPUs (AMD EPYC).", "r²SCAN+U search for the lowest filling of the orbitals, 6 runs (spin-polarised, light settings): from 22 s to 11 min (both of those: 28 atoms, 8 k-points) on 4 vCPUs (AMD EPYC), summing to 23 min.", "r²SCAN+U single point, 14 runs: from 6 s (14 atoms, 4×4×4 k-mesh, light settings) to 37 s (14 atoms, 4×4×4 k-mesh, spin-polarised) on 4 vCPUs (AMD EPYC), summing to 4.5 min.", "r²SCAN+U single point, 2 runs (28 atoms, 32 k-points, spin-polarised, light settings): 10 s each on 16 vCPUs (AMD EPYC).", "r²SCAN+U relaxation (14 atoms, 4×4×4 k-mesh, spin-polarised, 7 steps): 19 s on 4 vCPUs (AMD EPYC).", "r²SCAN+U relaxation, 5 runs (spin-polarised): from 8 s (14 atoms, 288 k-points, 2 steps) to 26 s (28 atoms, 36 k-points, 8 steps) on 16 vCPUs, summing to 83 s.", "r²SCAN+U single point with band energies, 2 runs (28 atoms, 144 k-points, spin-polarised): 22 s (bands at 53 k-points) and 26 s (bands at 25 k-points) on 16 vCPUs (AMD EPYC).", "The learned potential PET-OMat, first guess at the structure, which DFT may not use (28 atoms): 9 s on 4 vCPUs (AMD EPYC).", "r²SCAN+U single point, 14 runs (28 atoms, spin-polarised): from 13 s (3×3×3 k-mesh, light settings) to 48 s (36 k-points) on 4 vCPUs (AMD EPYC), summing to 7.3 min.", "r²SCAN+U single point, 32 runs (spin-polarised): from 9 s (14 atoms, 288 k-points) to 12 min (112 atoms, 48 k-points) on 16 vCPUs, summing to 32 min.", "r²SCAN+U relaxation, 8 runs (spin-polarised): from 21 s (28 atoms, 108 k-points, 2 steps) to 7.0 min (112 atoms, 12 k-points, 7 steps) on 16 vCPUs (AMD EPYC), summing to 17 min.", "r²SCAN+U single point with band energies, 4 runs (spin-polarised): from 9 s (14 atoms, 288 k-points, bands at 28 k-points) to 17 min (112 atoms, 48 k-points, bands at 49 k-points) on 16 vCPUs (AMD EPYC), summing to 33 min.", "The learned potential PET-OMat, relaxations of the shaken end members, with the choice of their supercell (112 atoms): 58 s on 4 vCPUs (AMD EPYC).", "icet and the learned potential PET-OMat, search for a special quasirandom structure, and its relaxation to start DFT from (112 atoms): 44 s on 4 vCPUs (AMD EPYC).", "HSE06 single point with band energies (112 atoms, 4 k-points, bands at 1 k-point, spin-polarised): 5.8 min on 32 vCPUs (AMD EPYC).", "Together these used 28 vCPU-hours.", "Its runs, timed or not, include those on its pure end members."]}}